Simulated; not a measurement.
{"formula": "Cs2PbCuF6", "space_group": "I4/mmm", "property": "magnetic ground state among collinear orders", "method": {"name": "r²SCAN+U (U = 3 eV on Cu)", "program": "dft", "known_error": "It can choose the wrong order, or give one to a crystal that really has none, and on three antiferromagnets of divalent Cu in our tests, r²SCAN with a U made the strongest coupling 1.3 to 1.9 times the measured one. Its competing phases and elements may have used any of our builds. Put on one zero, their energies agreed within 0.13 meV per atom in nine of ten, but about one magnetic run in fifty ended in another state."}, "notes": ["The moments are spins alone, and a site's is that within a sphere whose radius is about 0.4 of its atom's shortest bond.", "A label such as F2 counts that element's sites, in the structure's order.", "The values with spin–orbit coupling rest on a further run, with no atom moved and the spins started along c. All the others leave it out.", "In our tests on five chlorides and bromides, the gap in r²SCAN with a U was up to 1.5 eV too narrow. We have tested no fluoride, whose gap may be several eV too narrow.", "Where Cu is beyond divalent, the gap and the moments can be false: r²SCAN with a U gave both to LaCuO₃, whose films are paramagnetic metals (Wang et al., arXiv:2504.07369, 2025).", "With a U, an order of the d orbitals can distort a crystal far more than it really does."], "caution": "Some of these results are doubtful; see the notes after them.", "values": {"magnetic_order": "antiferromagnetic", "kind_of_order_is_decided_in_this_method": true, "net_moment_μB_per_formula_unit": 0.0, "site_moments_μB": {"Cu": [0.8, -0.8], "F2": [0.04, -0.04]}, "with_spin_orbit": {"sizes_of_spin_moments_μB": {"Cu": 0.79}}, "without_it_on_the_same_k_points": {"sizes_of_spin_moments_μB": {"Cu": 0.8}}, "list_of_orders": [{"order": "the ground state's order (spins opposed in half of the Cu–Cu pairs at 6.22 Å and half at 6.46 Å)", "energy_meV_per_magnetic_atom": -4.1}, {"order": "spins opposed in all of the Cu–Cu pairs at 6.22 Å and half at 6.46 Å", "energy_meV_per_magnetic_atom": -2.1}, {"order": "parallel spins", "energy_meV_per_magnetic_atom": 0}, {"order": "spins opposed in none of the Cu–Cu pairs at 6.22 Å and all at 6.46 Å", "energy_meV_per_magnetic_atom": 0.1}]}, "structure": {"cell": {"a": 6.221, "c": 9.452}, "sites": [["Cs", "4d", 0, 0.5, 0.25], ["Pb", "2a", 0, 0, 0], ["Cu", "2b", 0, 0, 0.5], ["F", "4e", 0, 0, 0.2539], ["F", "8h", 0.2792, 0.2792, 0]], "relaxed_in": "r²SCAN+U (U = 3 eV on Cu)", "starting_structure": "a calculated one from the Open Quantum Materials Database"}, "ground_state": {"method": "r²SCAN+U", "program": "dft", "energy_above_hull_meV_per_atom": 19}, "notes_on_the_results": {"notes": ["By their coarse meshes of k-points, the list's energies can be several meV off.", "The crystal's relaxation began in space group Fm-3m with 10 atoms in the primitive cell, and didn't keep that symmetry.", "Spins are opposed in half of the Cu–Cu pairs at 6.22 Å and in half at 6.46 Å. The spins form alternating (0 1 −1) layers, 5.2 Å apart. In the usual cubic axes of the undistorted crystal, they are (111) layers. With its spins parallel, the net moment is 1.00 μB per formula unit, which counts the spin outside the spheres too.", "This is the lowest state found from five collinear starts. The list's distances and energies, per Cu, are from rougher runs with fewer k-points, on the structure relaxed from parallel spins. With the full k-points, and relaxed only where that promised a gain, this state lies 4.1 meV per Cu below parallel spins. Relaxing this order promised next to no gain, so its structure is the one to which the parallel start relaxed. The list leaves out the state without moments, which lies at +878.", "The electrons with a U may settle in several states, and this is the lowest that a search found in this cell. The orbitals with a U have less symmetry than the starting structure, and the atoms were free to follow. A run that starts from free atoms' orbitals, with high parallel spins, ends instead in a metal. That lies 41 meV per atom above the lowest state that a search of the orbitals finds, with both on a starting guess that a learned potential had relaxed and DFT hadn't."]}}